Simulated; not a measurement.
{"formula": "TlPrP2S7", "space_group": "P2_1/c", "property": "effective masses", "method": {"name": "r²SCAN+rVV10 without spin–orbit coupling or phonons, as the bare bands' conductivity masses, averaged over each edge's carriers at 300 K", "program": "Our DFT code and BoltzTraP2 26.3.1", "known_error": "We have no test with 4f electrons in the core, and in our tests against HSE06 with spin–orbit coupling, r²SCAN's mean masses were 8% off for the electrons of 12 semiconductors and 13% off for the holes of nine, which were mostly too light."}, "notes": ["A carrier's mass is the harmonic mean over directions.", "The distance to the next band is the least at one k-point, among the states within 0.1 eV of the edge.", "Spin–orbit coupling on its heavy atoms can change the masses markedly.", "Real 4f levels, which are left out, can lie within the gap, and then take the place of a band edge.", "The remaining notes are on the crystal's structure and ground state.", "Pr is calculated as trivalent, with its 4f electrons held in the core, so their moment and levels are left out. Its PAW file is pslibrary's, regenerated with an added f projector that was set by agreement with VASP.", "The gap in r²SCAN+rVV10 is usually too narrow, but the 4f levels that are left out, above all Pr's and Tb's, can really lie inside a wide gap, and make the real one narrower still.", "The ground state's values with spin–orbit coupling are our DFT code's without it, plus the changes that VASP finds in r²SCAN, since our DFT code can't add it with our PAW files that hold 4f electrons in the core."], "structure": {"cell": {"a": 9.668, "b": 12.28, "c": 9.052, "beta": 90.42}, "sites": [["Tl", "4e", 0.1044, 0.19, 0.1263], ["Pr", "4e", 0.355, 0.6432, 0.6085], ["P", "4e", 0.2209, 0.5982, 0.9776], ["P", "4e", 0.3108, 0.0387, 0.8006], ["S", "4e", 0.1219, 0.7038, 0.111], ["S", "4e", 0.1246, 0.5539, 0.7903], ["S", "4e", 0.1584, 0.5219, 0.4278], ["S", "4e", 0.2462, 0.0576, 0.5775], ["S", "4e", 0.3492, 0.1959, 0.8545], ["S", "4e", 0.4093, 0.6628, 0.9309], ["S", "4e", 0.479, 0.5601, 0.3178]], "relaxed_in": "r²SCAN+rVV10", "starting_structure": "a calculated one from the Materials Project"}, "values": {"electron_mass_mₑ": 2.4, "electron_masses_by_direction_mₑ": {"at 5° from [101]": 1.4, "along b": 3.4, "at 8° from [10−1]": 5.0}, "electron_density_of_states_mass_mₑ": 3.4, "effective_density_of_conduction_states_at_300_K_per_cm3": 1.6e+20, "conduction_bottom_at": "Γ", "distance_to_the_next_conduction_band_eV": 0.0, "hole_mass_mₑ": 1.5, "hole_masses_by_direction_mₑ": {"along b": 1.1, "at 12° from [10−1]": 1.4, "at 16° from [101]": 2.5}, "hole_density_of_states_mass_mₑ": 2.0, "effective_density_of_valence_states_at_300_K_per_cm3": 6.9e+19, "valence_top_at": "Γ", "distance_to_the_next_valence_band_eV": 0.07}, "ground_state": {"method": "r²SCAN+rVV10", "program": "our DFT code", "energy_above_hull_meV_per_atom": 0, "magnetic_order_without_4f_moments": "none"}, "run_times": {"this_property": ["Our DFT code, r²SCAN+rVV10 single point with band energies, 7 runs (44 atoms, 12 k-points): from 13 s (bands at 2 k-points) to 2.8 min (bands at 320 k-points) on 16 vCPUs (AMD EPYC), summing to 9.8 min.", "BoltzTraP2, band interpolation and Boltzmann transport (44 atoms, 14 bands, 436 irreducible k-points): 13 s on 4 vCPUs (AMD EPYC).", "Together these used 2.6 vCPU-hours."]}}